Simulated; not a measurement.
{"formula": "Ca3IrAl3Ge2", "space_group": "P-62m", "property": "orbital make-up of the electronic states", "method": {"name": "r²SCAN, with Löwdin's projections of the states", "program": "our DFT code", "known_error": "In our tests on 61 crystals, our DFT code and VASP agreed within 0.05 eV on a centre and 1 point on a share nine times in ten, but another choice of orbitals often changes a share by 10 to 60% of itself, and typically moves a centre by 0.1 eV, or by 0.3 for an early metal's d and 0.7 for a metal's p."}, "notes": ["Our DFT code projects the states on free atoms' orbitals, made orthogonal by Löwdin's method, and our own script averages over energy, so counts and shares are approximate.", "A shell's centre is the mean energy of the middle 80% of its filled states, over all its element's atoms, and its marks are the means around their 10% and 90% points. Its count includes its share of the bonds, so a formally empty shell has one too.", "Energies are from the Fermi level, and states are counted down to −12 eV, or −17 for Al 3p, Ge 4s and Ge 4p. A shell may have gaps between its marks, so its centre is a mean and needn't be a level. Weight in a distant band can pull a mark far out, and the centre too.", "Densities of states are of both spins, and are converged to about 5%, except beside narrow peaks and in dips. Those at the Fermi level are averaged over about 0.1 eV, so beside a steep edge they take in its tail.", "The rest of the states lies in shells that aren't named, such as most elements' outer s, or in no orbital, as between the atoms. Most metals' empty p shells aren't projected on, so their neighbours' counts and shares take in part of that weight.", "The empty d shell of Ca is projected on for the shares, and not for the counts.", "The d shell of Ca is wide enough to take in part of the neighbours' states, so its weight at the Fermi level can be too high.", "These states are calculated without spin–orbit coupling, which would split Ir 5d."], "values": {"filled_shells": {"Ir 5d": {"electrons_per_atom": 8.3, "centre_eV": -2.29, "lower_mark_eV": -3.8, "upper_mark_eV": -1.2}, "Al 3p": {"electrons_per_atom": 2.3, "centre_eV": -3.08, "lower_mark_eV": -7.8, "upper_mark_eV": -0.4}, "Ge 4s": {"electrons_per_atom": 1.5, "centre_eV": -8.13, "lower_mark_eV": -9.4, "upper_mark_eV": -3.7}, "Ge 4p": {"electrons_per_atom": 3.6, "centre_eV": -1.91, "lower_mark_eV": -4.6, "upper_mark_eV": -0.5}}, "states_at_the_fermi_level_per_eV_per_atom": 0.7, "mean_states_per_eV_per_atom_in_ranges_from_the_fermi_level": {"−1.5 to 0 eV": 0.6, "−0.3 to 0 eV": 0.62, "0 to 0.3 eV": 0.47, "0 to 1.5 eV": 0.18}, "shares_at_the_fermi_level_percent": {"Al 3p": 35, "Ca 3d": 25, "Ge 4p": 18, "Ir 5d": 9, "Ge 4s": 1, "the rest": 12}, "states_at_the_fermi_level_per_eV_per_atom_of_its_element": {"Ca 3d": 0.53, "Ir 5d": 0.55, "Al 3p": 0.74, "Ge 4s": 0.023, "Ge 4p": 0.58}}, "structure": {"cell": {"a": 6.939, "c": 4.34}, "sites": [["Ca", "3f", 0.4225, 0, 0], ["Ir", "1a", 0, 0, 0], ["Al", "3g", 0.7729, 0, 0.5], ["Ge", "2d", "1/3", "2/3", 0.5]], "relaxed_in": "r²SCAN", "starting_structure": "a calculated one from the Alexandria database"}, "ground_state": {"method": "r²SCAN", "program": "our DFT code", "energy_above_hull_meV_per_atom": 75, "magnetic_order": "none"}, "notes_on_the_results": {"notes": ["Within 1.5 eV of the Fermi level the density of states, per eV and atom and averaged over about 0.1 eV, is highest (0.88) at −1.15 eV. Within 1.5 eV of the Fermi level it is lowest (0.016) at +1.15 eV."]}, "run_times": {"this_property": ["Our DFT code, r²SCAN single point with density of states, 2 runs (9 atoms, 288 k-points, 1,815-point k-mesh for the density of states): 17 to 20 s each on 16 vCPUs (AMD EPYC).", "Of these, the runs added for the analysis of the shells (methods run: r²SCAN) used 5.3 vCPU-minutes.", "Of these, the runs added for the analysis of the Fermi level (methods run: r²SCAN) used 4.5 vCPU-minutes.", "A calculation may also rest on runs that weren't added for it."]}}